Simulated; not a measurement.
{"film": "amorphous In–Ga–Zn oxide (In:Ga:Zn = 10:1:1)", "defect": "an added water molecule", "method": "Plane-wave PAW DFT in our DFT code, at the one k-point (¼, ¼, ¼) and at the film's own fixed lattice. r²SCAN found the structures, with the middle of a smooth cutoff at 330 eV in the searches and then at 540 eV. HSE06, DD-PBE0 and HISS are single points at those structures, at 510 eV. DD-PBE0 has 1/ε∞ = 0.25 of exact exchange, by the film's calculated ε∞, and HISS is a double range-separated hybrid. An even number of electrons was relaxed without spin, and then tested for a lower magnetic state in r²SCAN, but not in the hybrids. \"HSE06, relaxed\" is no single point, but has each structure converged again in HSE06. At each charge DFT relaxed starting structures about the site. Where a first round of those gave a form of the wanted sort, with an even number of electrons, a learned potential proposed more. The lowest form of that sort was taken, which needn't be the lowest in the cell. Where hops were searched, it then settled, step by step, into any lower minimum that it reaches with its charge kept, either over less than 0.2 eV or, if that minimum is no hop away, by a way no higher than its lowest hop. The film wasn't annealed about it. Only the neutral molecule was searched, whole or split into two hydroxyls. For those, each H in turn was also tried on every O within 6 Å of the chosen one, so they needn't be neighbours. The first starts lay within about 3.5 Å of the chosen O, and were followed wherever they relaxed to. No dispersion correction was added, which would lower a molecule's energy in the film. Its turning and rattling are treated as harmonic vibrations, which is crude in a wide void. A formation energy counts from the free molecule at rest. A site that has no such form, as one that traps nothing, has no value. Two sites that lead to one form count once. Each quantity is over the sites that have it in all the methods shown, if there are at least four, and a method that lacks over a fifth of its sites isn't shown. Any groups are by the metals about the defect's anion, or for a level or a filling about the O that was taken out.", "film's_making": "The film is modelled by 7 cubic, periodic and stoichiometric cells of 177 atoms, with no surface and no hydrogen of their own. A learned potential cooled each from a melt, at 30 K/ps from 1,900 to 700 K, at no pressure. Most compositions were cooled more slowly, but those like this one then tend to crystallise. 1 more of this film's cells was dropped for beginning to crystallise. r²SCAN relaxed the cells to zero pressure, though a cube keeps a shear stress of about 1 GPa, and aged them: it put a vacancy (neutral, and +2) or a proton at each O, or a hydride beside each metal atom, relaxed, undid that and relaxed again, and kept any form that was over 0.04 eV lower with no O–O or metal–metal bond. A wider search can still find lower ones. A sputtered or ALD film isn't made so, and its structure may differ.", "known_errors": {"levels": "At 30 sites of ten such defects in three compositions, r²SCAN's search was repeated with up to twice the starts and other random shakes. Of their 55 forms, 51 kept their energy within 0.05 eV. The other four differed by 0.3 to 0.5 eV (20 to 35% of r²SCAN's mean gap), two each way, so a search can miss a lower form. In cells four times as large, relaxed again in r²SCAN at the lower cutoff and with no new search, 55 formation energies moved by 0.13 eV, and 39 levels by 0.12 (root mean squares; both about 9% of that gap). Those of charged added O, of two holes and of two trapped electrons moved by up to 0.5. At the same structures, 16 r²SCAN levels differed in VASP by 0.04 eV, and 47 formation energies by 0.08 (root mean squares; 3 and 6% of that gap)."}, "lab_check": {"levels": "No energy or level of this defect in an amorphous film was compared with a measurement, so those and their trends with composition are unchecked. In crystals, the enthalpies of making Zn(OH)₂, GaOOH and In(OH)₃ from their metals' oxides and water vapour were compared with measured ones, at 298 K and with r²SCAN's harmonic modes. HSE06's were 20% off (0.14 eV for each H₂O; a root mean square), within our bar of 0.2 eV, DD-PBE0's 19%, HISS's 18% and r²SCAN's 6%. HSE06's changes between metals were off by 97% of the measured changes (0.2 eV), which misses our bar of 50%, mostly as it binds GaOOH's water too weakly. The other hybrids' were about as far off, and r²SCAN's by 25%."}, "density_g/cm³": 6.57, "sites": "7 in 7 cells, each an O that was chosen beside its cell's widest void", "mean_gap_eV": {"r²SCAN": 1.03, "HSE06": 2.05, "DD-PBE0": 2.74, "HISS": 2.95, "HSE06, relaxed": 2.12}, "the formation energy at charge 0, as two hydroxyls, in eV": {"sites": 7, "mean": {"r²SCAN": -1.53, "HSE06": -1.2, "DD-PBE0": -1.22, "HISS": -1.39, "HSE06, relaxed": -1.19}, "standard_deviation": {"r²SCAN": 0.17, "HSE06": 0.19, "DD-PBE0": 0.19, "HISS": 0.25, "HSE06, relaxed": 0.2}, "least": {"r²SCAN": -1.81, "HSE06": -1.44, "DD-PBE0": -1.47, "HISS": -1.85, "HSE06, relaxed": -1.44}, "most": {"r²SCAN": -1.32, "HSE06": -0.96, "DD-PBE0": -0.98, "HISS": -1.13, "HSE06, relaxed": -0.94}}, "the formation energy at charge 0, as a whole molecule, in eV": {"sites": 6, "mean": {"r²SCAN": -0.77, "HSE06": -0.48, "DD-PBE0": -0.49, "HISS": -0.6, "HSE06, relaxed": -0.48}, "standard_deviation": {"r²SCAN": 0.44, "HSE06": 0.4, "DD-PBE0": 0.4, "HISS": 0.35, "HSE06, relaxed": 0.4}, "least": {"r²SCAN": -1.51, "HSE06": -1.12, "DD-PBE0": -1.13, "HISS": -1.04, "HSE06, relaxed": -1.13}, "most": {"r²SCAN": -0.28, "HSE06": 0.03, "DD-PBE0": 0.01, "HISS": -0.13, "HSE06, relaxed": 0.03}}, "the energy of the lowest two hydroxyls over the lowest whole molecule's, in eV": {"sites": 6, "mean": {"r²SCAN": -0.76, "HSE06": -0.73, "DD-PBE0": -0.73, "HISS": -0.78, "HSE06, relaxed": -0.73}, "standard_deviation": {"r²SCAN": 0.36, "HSE06": 0.37, "DD-PBE0": 0.37, "HISS": 0.46, "HSE06, relaxed": 0.37}, "least": {"r²SCAN": -1.1, "HSE06": -1.26, "DD-PBE0": -1.27, "HISS": -1.59, "HSE06, relaxed": -1.24}, "most": {"r²SCAN": -0.3, "HSE06": -0.3, "DD-PBE0": -0.31, "HISS": -0.31, "HSE06, relaxed": -0.3}}}